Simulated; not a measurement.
{"material": "amorphous Hf₀.₆Ga₀.₄O₁.₁N₀.₄₇ on 4H-SiC", "family": "amorphous insulators on GaN and silicon carbide", "design": {"channel": "4H-SiC", "host": "Hf", "guest": "Ga", "share": 0.4, "nitrogen": 0.3}, "what": "one cell of amorphous Hf₀.₆Ga₀.₄O₁.₁N₀.₄₇", "formula": "Ga17Hf26N21O46", "method": "Quenched from the melt with the learned potential PET-MAD, which also gave the vibrations, and relaxed with its cell in r²SCAN (our DFT code). The gap with vibrations is from one snapshot, so its difference from the gap at rest is noisy. A gap is at Γ. It passes over one filled level for every 20 anions, and up to as many empty ones that are spread over fewer than ten atoms. The optical permittivity is from r²SCAN in VASP.", "check_against_measurements": {"summary": "Barriers for holes were compared with 18 photoemission values from three groups, mostly of simple oxides on GaN. A change of insulator within one group's values was 0.63 eV off, against 1.03 eV for predicting no change, but among the metal oxides alone it was hardly better than predicting no change. Barriers for electrons failed the same check (1.6 eV off, no better than no change), and oxynitrides, the interface's own dipole and the other properties are unchecked.", "properties": {"barrier for holes": {"bar": "missed, with an error in a change of 0.63 eV, where 0.5 was allowed and predicting no change gives 1.03", "least_change_taken_as_resolved": "0.65 eV"}}, "failed": {"barrier for electrons": "an error in a change of 1.63 eV, against a bar of 0.50 and 1.60 for predicting no change"}}, "known_limit": "Against 12 measured cases on GaN and SiC, ten of this method's conduction edges were within about 0.8 eV, as often high as low. MgO's was about 3 eV too low, and that of an oxide of Al and Ti 1.5 eV too high. So a change in the barrier for electrons between insulators was no better than predicting none.", "caveats": ["By our own rule, a cell is partly crystallised if its cations' strongest Bragg peak is over half a perfect crystal's. Glassy ones have 0.15 to 0.4 of it, and some lie between.", "The hybrid's gaps of these glasses can miss those of real films by about 2 eV either way. Silica's is 9.9 eV against a measured 8.9 (Afanas'ev and Stesmans, 2000), and MgO's barriers on GaN are 2.3 eV for holes and 0.1 for electrons, against a measured 1.2 and 2.8 (Supardan and colleagues, 2019)."], "quench_ps": 13.8, "partly_crystallised": false, "density_g_cm3": 7.904, "optical_permittivity_zz": 4.588, "gap_ev": {"r2scan": 3.111, "hse06": 3.991, "dielectric_dependent_pbe0": 4.46, "dielectric_dependent_pbe0_with_vibrations": 4.143}, "cations": {"Ga": {"anions_around": 4.118, "median_bond_angstrom": 1.916}, "Hf": {"anions_around": 5.731, "median_bond_angstrom": 2.11}}, "largest_force_left_ev_angstrom": 0.042, "structure_from_learned_potential": {"lattice_angstrom": [[11.319, 0.0, 0.0], [0.0, 11.319, 0.0], [0.0, 0.0, 11.319]], "sites_fractional": [["O", 0.9581, 0.6672, 0.9859], ["Hf", 0.2167, 0.1038, 0.1291], ["O", 0.1637, 0.6944, 0.1112], ["N", 0.0732, 0.142, 0.2485], ["N", 0.7698, 0.5967, 0.7563], ["Hf", 0.0134, 0.1955, 0.874], ["Hf", 0.4014, 0.1483, 0.3974], ["Hf", 0.921, 0.9173, 0.7867], ["Hf", 0.8758, 0.1265, 0.4926], ["O", 0.347, 0.4091, 0.1799], ["Hf", 0.3751, 0.8448, 0.129], ["O", 0.6195, 0.0853, 0.8281], ["N", 0.5658, 0.2046, 0.0702], ["O", 0.7389, 0.991, 0.1388], ["O", 0.4258, 0.6671, 0.0892], ["O", 0.5798, 0.7418, 0.9142], ["Ga", 0.6925, 0.7398, 0.792], ["N", 0.0731, 0.8901, 0.8785], ["Hf", 0.199, 0.0796, 0.5965], ["O", 0.3014, 0.0662, 0.9736], ["Ga", 0.464, 0.2919, 0.1762], ["Ga", 0.7443, 0.4875, 0.8734], ["Hf", 0.7227, 0.3262, 0.0737], ["O", 0.2448, 0.5901, 0.5712], ["N", 0.4407, 0.8364, 0.2987], ["N", 0.9721, 0.8489, 0.232], ["O", 0.8809, 0.2608, 0.0199], ["Ga", 0.3063, 0.8491, 0.3887], ["N", 0.0936, 0.6515, 0.7483], ["O", 0.8041, 0.6049, 0.4387], ["Hf", 0.4094, 0.6566, 0.9015], ["Ga", 0.565, 0.4413, 0.3529], ["O", 0.6982, 0.4086, 0.44], ["O", 0.033, 0.3752, 0.3223], ["O", 0.7815, 0.0986, 0.3525], ["Hf", 0.8221, 0.9356, 0.2917], ["N", 0.8314, 0.0342, 0.6438], ["Ga", 0.8518, 0.6282, 0.0988], ["N", 0.5865, 0.6415, 0.5413], ["O", 0.6525, 0.2121, 0.6298], ["Ga", 0.5517, 0.9229, 0.3939], ["O", 0.2597, 0.2903, 0.4005], ["O", 0.4947, 0.2901, 0.3452], ["O", 0.9496, 0.9764, 0.4272], ["Hf", 0.8688, 0.446, 0.3696], ["Hf", 0.0669, 0.6956, 0.2599], ["Ga", 0.6688, 0.691, 0.4022], ["Ga", 0.1899, 0.5202, 0.7154], ["N", 0.4279, 0.2406, 0.8158], ["O", 0.8264, 0.348, 0.2228], ["O", 0.2004, 0.5567, 0.2861], ["Hf", 0.7083, 0.5214, 0.5851], ["O", 0.3004, 0.8083, 0.9351], ["Ga", 0.975, 0.3597, 0.6372], ["Hf", 0.4317, 0.5625, 0.5969], ["N", 0.7076, 0.8542, 0.4142], ["O", 0.2564, 0.0229, 0.4232], ["O", 0.588, 0.4146, 0.1773], ["O", 0.678, 0.3359, 0.8724], ["O", 0.2495, 0.5744, 0.9309], ["O", 0.8998, 0.3068, 0.4959], ["O", 0.4219, 0.694, 0.7295], ["O", 0.3529, 0.1655, 0.2164], ["Hf", 0.0901, 0.9569, 0.3148], ["Ga", 0.9309, 0.6406, 0.6948], ["O", 0.0897, 0.4307, 0.0869], ["N", 0.9065, 0.2899, 0.7654], ["N", 0.1667, 0.1392, 0.7696], ["O", 0.5137, 0.5092, 0.9286], ["O", 0.7878, 0.8475, 0.881], ["Hf", 0.5052, 0.1279, 0.6711], ["O", 0.5415, 0.0646, 0.3117], ["Ga", 0.1074, 0.2419, 0.3784], ["Hf", 0.9992, 0.2956, 0.1523], ["N", 0.4907, 0.0038, 0.5309], ["O", 0.0661, 0.16, 0.5172], ["Hf", 0.6786, 0.8609, 0.0245], ["O", 0.1083, 0.2081, 0.0247], ["O", 0.4214, 0.4911, 0.4308], ["O", 0.646, 0.8429, 0.6752], ["Hf", 0.4769, 0.0954, 0.9334], ["Hf", 0.7639, 0.1727, 0.7603], ["O", 0.5949, 0.5974, 0.2906], ["N", 0.2253, 0.9348, 0.1849], ["Ga", 0.5133, 0.3834, 0.8187], ["N", 0.5123, 0.947, 0.0571], ["Hf", 0.1102, 0.7205, 0.9297], ["O", 0.9192, 0.5074, 0.5948], ["O", 0.5605, 0.4523, 0.6727], ["O", 0.3474, 0.1891, 0.5882], ["O", 0.3406, 0.4506, 0.7358], ["O", 0.93, 0.5815, 0.2406], ["Hf", 0.1656, 0.7511, 0.5824], ["Ga", 0.279, 0.2793, 0.7409], ["Hf", 0.23, 0.523, 0.105], ["Ga", 0.7819, 0.88, 0.5731], ["O", 0.3401, 0.7948, 0.5428], ["Ga", 0.5895, 0.0638, 0.1597], ["N", 0.7516, 0.5051, 0.0342], ["Hf", 0.4687, 0.8618, 0.6508], ["O", 0.1366, 0.3697, 0.6806], ["N", 0.9117, 0.7975, 0.6443], ["O", 0.8886, 0.0762, 0.8704], ["Hf", 0.594, 0.5905, 0.1117], ["Ga", 0.2946, 0.439, 0.345], ["O", 0.1796, 0.9158, 0.6598], ["N", 0.4121, 0.9843, 0.7685], ["Hf", 0.237, 0.9624, 0.8427], ["N", 0.7176, 0.7287, 0.1307], ["N", 0.1449, 0.791, 0.4042]]}, "structure_after_r2scan": {"lattice_angstrom": [[11.224, 0.152, 0.195], [0.152, 11.242, -0.143], [0.195, -0.143, 11.422]], "sites_fractional": [["O", 0.961, 0.6658, 0.9813], ["Hf", 0.212, 0.1049, 0.1271], ["O", 0.1487, 0.6932, 0.1177], ["N", 0.0728, 0.1526, 0.2523], ["N", 0.7877, 0.5778, 0.7409], ["Hf", 0.0283, 0.2325, 0.8707], ["Hf", 0.3835, 0.1634, 0.3841], ["Hf", 0.9358, 0.9208, 0.778], ["Hf", 0.8049, 0.1426, 0.493], ["O", 0.3413, 0.4171, 0.1777], ["Hf", 0.38, 0.8511, 0.1331], ["O", 0.6284, 0.0784, 0.8258], ["N", 0.5688, 0.2005, 0.0703], ["O", 0.744, 0.9916, 0.137], ["O", 0.434, 0.6747, 0.0926], ["O", 0.5921, 0.7336, 0.9122], ["Ga", 0.713, 0.7225, 0.7962], ["N", 0.0811, 0.8932, 0.8749], ["Hf", 0.2024, 0.1012, 0.5992], ["O", 0.3067, 0.0683, 0.9719], ["Ga", 0.4595, 0.2977, 0.166], ["Ga", 0.8009, 0.4485, 0.8497], ["Hf", 0.719, 0.3259, 0.0625], ["O", 0.2246, 0.5968, 0.5645], ["N", 0.4436, 0.8213, 0.3018], ["N", 0.9753, 0.8556, 0.2434], ["O", 0.8843, 0.2673, 0.0084], ["Ga", 0.3151, 0.7922, 0.3946], ["N", 0.0966, 0.6593, 0.7567], ["O", 0.813, 0.591, 0.471], ["Hf", 0.4101, 0.6598, 0.909], ["Ga", 0.5571, 0.4492, 0.3396], ["O", 0.6779, 0.4111, 0.4371], ["O", 0.014, 0.3799, 0.3262], ["O", 0.7294, 0.0977, 0.3529], ["Hf", 0.8212, 0.9428, 0.2913], ["N", 0.8353, 0.0275, 0.6392], ["Ga", 0.8536, 0.6198, 0.089], ["N", 0.5731, 0.6442, 0.5428], ["O", 0.666, 0.197, 0.6204], ["Ga", 0.5504, 0.9143, 0.3925], ["O", 0.2499, 0.305, 0.3988], ["O", 0.4887, 0.2966, 0.332], ["O", 0.9346, 0.0239, 0.4122], ["Hf", 0.8488, 0.4487, 0.3571], ["Hf", 0.0554, 0.6961, 0.2695], ["Ga", 0.676, 0.6843, 0.4101], ["Ga", 0.157, 0.5059, 0.7098], ["N", 0.4334, 0.2432, 0.8252], ["O", 0.814, 0.3424, 0.2143], ["O", 0.1903, 0.563, 0.2869], ["Hf", 0.6818, 0.5145, 0.5887], ["O", 0.3033, 0.8136, 0.9465], ["Ga", 0.9648, 0.3388, 0.6193], ["Hf", 0.4009, 0.5663, 0.5952], ["N", 0.7188, 0.8456, 0.4111], ["O", 0.235, 0.0563, 0.4236], ["O", 0.5813, 0.4216, 0.1638], ["O", 0.6802, 0.3238, 0.871], ["O", 0.2534, 0.5773, 0.9375], ["O", 0.8669, 0.3117, 0.4926], ["O", 0.4147, 0.6832, 0.7383], ["O", 0.3439, 0.1778, 0.2055], ["Hf", 0.0953, 0.9639, 0.3241], ["Ga", 0.9423, 0.6319, 0.6846], ["O", 0.0827, 0.4259, 0.0924], ["N", 0.8892, 0.3161, 0.7649], ["N", 0.1818, 0.1451, 0.7752], ["O", 0.5039, 0.5048, 0.9389], ["O", 0.8042, 0.845, 0.8724], ["Hf", 0.5081, 0.1095, 0.6644], ["O", 0.5123, 0.0522, 0.3076], ["Ga", 0.0962, 0.2507, 0.3858], ["Hf", 0.9914, 0.2919, 0.1532], ["N", 0.5186, 0.9761, 0.5436], ["O", 0.0739, 0.2201, 0.5491], ["Hf", 0.6889, 0.861, 0.0186], ["O", 0.0977, 0.1964, 0.0247], ["O", 0.415, 0.5096, 0.4186], ["O", 0.6708, 0.8206, 0.6763], ["Hf", 0.4824, 0.0914, 0.9336], ["Hf", 0.7701, 0.1634, 0.765], ["O", 0.6318, 0.59, 0.2844], ["N", 0.2247, 0.9407, 0.1865], ["Ga", 0.5261, 0.3803, 0.8289], ["N", 0.5185, 0.9471, 0.059], ["Hf", 0.1142, 0.725, 0.9315], ["O", 0.018, 0.4886, 0.612], ["O", 0.5434, 0.4547, 0.6834], ["O", 0.3653, 0.1771, 0.5742], ["O", 0.3083, 0.4313, 0.6892], ["O", 0.9133, 0.5861, 0.2413], ["Hf", 0.1477, 0.7616, 0.5937], ["Ga", 0.2794, 0.2921, 0.7823], ["Hf", 0.2192, 0.523, 0.1035], ["Ga", 0.7975, 0.8724, 0.569], ["O", 0.3498, 0.7745, 0.5512], ["Ga", 0.5901, 0.065, 0.1648], ["N", 0.7585, 0.5001, 0.0109], ["Hf", 0.4894, 0.8364, 0.6513], ["O", 0.1293, 0.3751, 0.8197], ["N", 0.943, 0.7917, 0.6245], ["O", 0.9166, 0.0903, 0.8436], ["Hf", 0.6014, 0.5925, 0.0981], ["Ga", 0.2882, 0.4491, 0.3425], ["O", 0.1823, 0.9323, 0.6532], ["N", 0.4255, 0.9735, 0.7691], ["Hf", 0.2441, 0.968, 0.8385], ["N", 0.7214, 0.7305, 0.1208], ["N", 0.1468, 0.7961, 0.4082]]}, "run_times": ["r²SCAN and HSE06 on the channel's crystal in our DFT code (8 atoms): 8 s on 16 vCPUs (Intel Xeon).", "melt, quench and vibrations of the glass with PET-MAD, 6 runs (110 atoms): 937 to 1,235 s each on 4 vCPUs (Intel Xeon).", "r²SCAN relaxation of the glass in our DFT code, 6 runs (110 atoms): 159 to 661 s each on 16 vCPUs (AMD EPYC, Intel Xeon).", "levels of the glass in our DFT code, once with HSE06 and twice with dielectric-dependent PBE0, 6 runs (110 atoms): 504 to 989 s each on 16 vCPUs (AMD EPYC, Intel Xeon).", "melt and quench of the insulator on the channel with PET-MAD, 10 runs (281 atoms): 1,004 to 1,650 s each on 16 vCPUs (AMD EPYC).", "r²SCAN relaxation of the stack in our DFT code, 10 runs (377 atoms): 273 to 536 s each on 16 vCPUs (AMD EPYC, Intel Xeon)."]}